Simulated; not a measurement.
{"formula": "TlBr", "space_group": "Pm-3m", "property": "the electronic and static permittivities, Born charges and optical vibrations at Γ", "method": {"name": "the dielectric response, starting from the crystal as relaxed in HSEsol", "program": "our DFT code", "run_in": "HSEsol", "as_run": ["Our DFT code calculated the response to a field and the vibrations at Γ by perturbation theory in HSEsol, for the relaxed crystal."], "by_quantity": ["birefringence: HSEsol, of the electrons alone, at long wavelengths; in size", "refractive index: HSEsol, of the electrons alone, at long wavelengths"], "in_general": "Perturbation theory gives the electronic permittivity and, except in most magnets, the Born charges. Where it can't take the ground state's functional, another stands in. Harmonic vibrations give the ions' part. Against measurements, r²SCAN's electronic permittivity was typically 5% off (HSE06's 2%), at worst 31% high or 66% low, and the top frequency 3%. Across 120 crystals, r²SCAN's static permittivity was typically 4% off below 20, and 21% above. Our DFT code gives the electrons' response and force constants. A repeat uses VASP. Our own scripts take slopes where runs give only forces or Berry phases, impose symmetry and sum rules, find the modes, and apply Gonze and Lee's formulas."}, "notes": ["Our DFT code calculated the response to a field and the vibrations at Γ by perturbation theory in HSEsol, for the relaxed crystal."], "values": {"electronic_permittivity": 5.73, "static_permittivity": 55.9, "refractive_index": 2.394, "birefringence": 0, "lowest_optical_vibration_at_Γ_in_cm⁻¹": 36, "highest_vibration_at_Γ_without_the_longitudinal_shift_in_cm⁻¹": 36, "highest_vibration_at_Γ_with_the_longitudinal_shift_in_cm⁻¹": 111}, "structure": {"cell": {"a": 3.932}, "sites": [["Tl", "1a", 0, 0, 0], ["Br", "1b", 0.5, 0.5, 0.5]], "relaxed_in": "HSEsol", "starting_structure": "a measured one from the Crystallography Open Database"}, "notes_on_the_results": {"notes": ["Electronic permittivity ε∞, with the ions held: 5.73. Well below the gap and above the vibrations, the mean gives a refractive index of 2.394.", "Born charges in e, as means over directions: Tl +2.13, Br −2.13.", "Static permittivity, with the ions free and the cell held: 55.9. The ions' part comes from the vibration at 36 cm⁻¹, whose kinetic energy is 72% Br and 28% Tl.", "Optical vibrations at Γ, without the longitudinal shift, in cm⁻¹: 36* (×3). Those marked * are infrared-active. With the field that a long polar wave brings, the highest frequency in any direction is 111 cm⁻¹."]}, "run_times": {"this_calculation": ["Our DFT code, HSEsol DFPT Γ-point phonons with their ground state (2 atoms, 256 k-points): 23 s on 16 vCPUs (Intel Xeon).", "Our DFT code, HSEsol single point (2 atoms, 5×5×5 k-mesh): 6 s on 16 vCPUs (Intel Xeon).", "Our DFT code, HSEsol DFPT permittivity and Born charges with their ground state (2 atoms, 5×5×5 k-mesh, 6×6×6 k-mesh for the field's response in a reduced basis, 3×3×3 k-mesh for the exact exchange in that response): 59 s on 16 vCPUs (Intel Xeon).", "Together these used 23 vCPU-minutes."]}}